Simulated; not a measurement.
{"step": "PtF6* + SiH3* → PtF5* + SiH3F*", "face": "Pt(111)", "about": "Part of a network of reactions for the thermal atomic layer deposition of Pt on itself. The slab was cut from the crystal at rev-vdW-DF2's lattice (a = 3.954 Å), and is 6.8 Å thick, with its lowest 50% of atoms held. In rev-vdW-DF2's tests of this slab with Cl, CO and an adatom, a finer k-mesh than the energies' moved an energy of adsorption by up to 0.02 eV (1.5%), a wider cell (where the site was the same) by 0.03 eV (1.7%), and more held layers by 0.04 eV (2.7%), where the percentages are of those energies' mean size.", "method": "Plane-wave PAW DFT in our DFT code. rev-vdW-DF2 made the structures and vibrations, from starts that learned potentials proposed, and r²SCAN+rVV10, optB88-vdW and RPBE are single points on those structures. optB88-vdW is close kin to rev-vdW-DF2, so their agreement shows little, and RPBE has no dispersion, so it binds large fragments too weakly. A star marks what is adsorbed. Each fragment is alone in its cell on a clean face, where a film that grows is crowded and rough. Energies are electronic, with no zero-point energy unless they say so. The slab is Pt76, with its lowest 38 atoms held, in a cell of 1.29 nm² by 25 Å, with a dipole correction. Its k-mesh is 2×2 shifted for structures and 3×3 shifted for energies, which are extrapolated from a Gaussian smearing of 0.2 eV. Each energy had a search for lower electronic states. rev-vdW-DF2's also tested for a magnet, and the other methods have spin only where it found one. Reactants and products are each at their lowest found, and apart, from runs that aren't among those timed here. For a metal complex that any cycle doses, a whole silane, H2, O2, O3 and N2O, that is only among the forms in which it lands from the gas.", "search": "The learned potential PET-MAD began 36 scans and 80 guesses with the bonds half made, and refined the lowest.", "known_errors": ["Against 9 binding energies of H, O and small molecules on Ru, Rh and Ir, derived from measurements, the mean absolute error was 0.33 eV (29% of the mean size) in rev-vdW-DF2, 0.49 (43%) in r²SCAN+rVV10, 0.33 (29%) in optB88-vdW and 0.29 (25%) in RPBE. In rev-vdW-DF2, all of them were too strong. RPBE's error is mostly that of NH₃ and two alkanes, which it binds too weakly or not at all. In rev-vdW-DF2, 7 differences between them of over 0.2 eV (0.61 on average) were 25% off, and 100% had the right sign. So rev-vdW-DF2 missed our pass mark (0.2 eV and 25%, with differences under 50% off and 85% right in sign). Trends between faces are barely tested. No measured case had a halogen, a precursor or a large ligand, or was on Mo or a compound.", "In all 26 whole reactions that were checked against tabulated enthalpies (of metal halides, carbonyls and RuO₄), all four methods put the way from the gaseous precursor to the film too far uphill, by a mean 1.6 to 1.9 eV a molecule (47% to 57% of the mean size). Their spread doesn't show this error, and how it's shared among the steps is unknown.", "A random 162 steps were searched again on PET-MAD alone, about three times as hard and from another seed. In rev-vdW-DF2 its top was over 0.1 eV lower (about 14% of a typical barrier) in 24, and that much higher in 11. Only 10 of the lower ones were converged saddles that lead to the products, and those were at most 0.5 eV lower.", "As a test of the program alone, VASP made r²SCAN+rVV10 single points on the same structures for 1099 steps of smaller fragments without spin. Its barriers differed from our DFT code's by a mean 0.004 eV (0.6% of their mean size), and by at most 0.03."], "outcome": "Its barrier is unknown, which doesn't show that the step is slow. The search with the potential found no path from these reactants to these products.", "notes": ["SiH3F* has no energy, as it relaxed to SiHF* + 2 H*.", "PtF6* is taken as it lands from the gas, with no full bond from its Pt to the slab. A form with one may be much lower, and may be the one in which it lands on another face."], "run_times": ["a search for a fragment's poses with the learned potential PET-MAD (83 atoms): 979 s on 16 vCPUs (Intel Xeon).", "a search for a step's saddles with the learned potential PET-MAD (87 atoms): 1,144 s on 16 vCPUs (AMD EPYC)."]}